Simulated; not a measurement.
{"stack_from_the_bottom_up": "Al-terminated CuAl2(110) | about 5 Å of melt-quenched TaN | Al-terminated CuAl2(110)", "subject": "The electrical resistance and the adhesion of a thin melt-quenched film between two conductors, as at the floor of a via in a chip's wiring.", "series": ["Conductors on both sides of about 5 Å of melt-quenched TaN (what changes is the conductor)", "Films of melt-quenched TaN between two crystals of Al-terminated CuAl2(110) (what changes is the film's thickness)"], "method": {"structure": "Plane-wave PAW r²SCAN in our DFT code, at 0 K, with a smooth cutoff centred on 510 eV and no spin–orbit coupling. The slab has 162 atoms and 81 Å², with vacuum beyond it and a dipole correction. Its crystals share one plane lattice, at which each bulk was relaxed along the normal. Each lead's outer planes keep that bulk's spacing, and the upper ones move as one block. The rest was relaxed with 12 k-points in the plane and 0.2 eV of Gaussian smearing, without spin.", "search": "The film's atoms were placed at random and heated to 5250 K between frozen leads, at a chosen density, on the learned potential PET-MAD-XS. It was cooled at once or within up to 7 ps (with every mass set to 40 u), and then briefly warmed to 700 K with the leads and its thickness free. Of 45 such quenches, PET-MAD picked the lowest that kept both leads whole and were nowhere much ordered, or else the least ordered. r²SCAN relaxed 3, which can order one further, and its lowest is given. So they're small samples of a very fast quench, chosen against order, and neither the film's lowest form nor a deposited film.", "resistance": "Landauer transmission at zero bias between two semi-infinite perfect crystals, from plane-wave PAW DFT in our DFT code, in r²SCAN, PBEsol and LAK (the meta-GGA of Lebeda, Aschebrock and Kümmel), all on one structure. The junction's potential comes from a slab of 282 atoms, with about 15 Å or more of each crystal, k-points that span 38 Å or more, a Gaussian smearing of 0.1 eV and no search for lower electronic states. Each crystal's potential comes from a bulk run of its own. The plane waves fade out smoothly around 510 eV in r²SCAN, 480 eV in PBEsol and 570 eV in LAK. The conductance per area, G, is averaged over the electrons' energies at 300 K, with the atoms at rest, and is summed over 74 inequivalent k-points in r²SCAN, on a fixed mesh of 12×12. With G₁ and G₂ the perfect crystals' ballistic conductances, the specific resistance is 1/G − (1/G₁ + 1/G₂)/2, a formula that takes the arriving electrons' directions to be randomised. 1 fΩ m² is 10⁻¹⁵ Ω m².", "adhesion": "The stack is parted at the weakest rigid cut that was found, which may run through the film, along one of its faces or just inside a lead. The rigid work of separation leaves each half's atoms as they were. The potentials ranked 89 partings, and r²SCAN their best 3. The relaxed work is the same cut's, and is lowered by any energy that the quenched film frees by rearranging, so that cut or another may relax to much less. The whole film is also parted rigidly from each lead, which strips off any of its light atoms that have bonded to that lead, and can leave one with no neighbour. Each half keeps the stack's plane lattice, and for the relaxed work was shaken and relaxed by r²SCAN, with no search for reconstructions. The energies are single points with 22 k-points and 0.15 eV of smearing, extrapolated to none, each with a search for lower electronic states, which tries other magnetic orders in r²SCAN only. PBEsol and RPBE use r²SCAN's structures, scaled evenly to their own mean volume of the two leads."}, "checks_and_errors": {"resistance": "This method missed its lab check. On sharp joins of 27 pairs of elemental metals, the main method differed from the resistances measured in cold, mostly sputtered multilayers by a factor of 1.8 on average, with 16 too high, and several off by over threefold. A magnet counted by a quarter of the sum of its two spins' resistances. Without the 4 pairs that mix most in those samples the mean factor was 1.6. Where two pairs' measurements differ by over 75%, it ordered them rightly 83% of the time. Through a layer of h-BN it was many orders of magnitude under the one measurement, whose transferred sheet may not have been in clean contact. We found no usable measurement for a conducting liner, a residue or a compound's join. As a second code, SIESTA with TBtrans repeated 88 of our smaller junctions in PBEsol, on the same structures and by the same formula. Of those, 53 had a liner or residue, and 81 were drawn at random. It gave no result on 2 more. It hadn't finished 2 more. Our DFT code's whole resistance differed from SIESTA's by a median 1.9%, and by at most 17%.", "adhesion": "Works of adhesion missed our lab check, on 12 similar pairs, nearly all with Cu. Clean cells at 0 K differed from the measurements, most of which were made hot, by 99% of their size on average (10 too high).", "our_tests_of_these_stacks": "In 12 stacks without a quenched film, longer leads with refined k-points moved the resistance by under 4%, but by 9% through graphene, and in eight denser k-points moved the work by under 1%. The other samples show how much the arrangement matters. No wider repeat or slower quench was tried.", "limits": "Each sample is one small periodic patch, whose atoms are at rest. Semilocal functionals can make an oxide or a nitride conduct too well."}, "layers_in_r²SCAN": {"lower CuAl2": {"crystal": "θ phase", "surface_cells": 4, "principal_strains_in_the_plane_percent": [0.0, 0.0], "strain_along_the_normal_percent": 0.0}, "TaN": {"atoms": {"Ta": 17, "N": 17}, "atoms_per_nm2": 41.7, "range_of_their_heights_A": 3.94}, "upper CuAl2": {"crystal": "θ phase", "surface_cells": 4, "principal_strains_in_the_plane_percent": [0.0, 0.0], "strain_along_the_normal_percent": 0.0, "least_angle_between_its_closest_rows_and_those_of_the_crystal_below_deg": 0}}, "resistance": {"by_method": {"r²SCAN": {"specific_resistance_fOhm_m2": 3.19, "conductance_per_fOhm_m2": 0.2317, "perfect_crystal's_ballistic_conductance_per_fOhm_m2": 0.889, "percent_of_channels_reflected": 73.9, "change_in_the_resistance_on_every_other_k_point_percent": 1.7}, "PBEsol": {"specific_resistance_fOhm_m2": 2.89, "conductance_per_fOhm_m2": 0.2511, "perfect_crystal's_ballistic_conductance_per_fOhm_m2": 0.913, "percent_of_channels_reflected": 72.5, "change_in_the_resistance_on_every_other_k_point_percent": 2.5}, "LAK": {"specific_resistance_fOhm_m2": 3.37, "conductance_per_fOhm_m2": 0.2217, "perfect_crystal's_ballistic_conductance_per_fOhm_m2": 0.875, "percent_of_channels_reflected": 74.7, "change_in_the_resistance_on_every_other_k_point_percent": 1.8}}, "range_across_methods_as_percent_of_their_mean": 15.3, "what_it_adds_to_a_via_of_10_by_10_nm_in_r²SCAN_ohm": 31.9}, "adhesion": {"the weakest cut": {"rigid_work_of_separation_J_m2": {"r²SCAN": 2.47, "PBEsol": 2.64, "RPBE": 2.01}, "relaxed_work_of_separation_J_m2": {"r²SCAN": 2.37, "PBEsol": 2.55, "RPBE": 1.92}, "where": "The cut leaves the film whole, and tears 8 Al + 8 Cu from the lower lead.", "work_functions_of_the_relaxed_faces_in_r²SCAN_eV": {"lower half": 4.48, "upper half": 4.65}}, "lower CuAl2 | TaN": {"rigid_work_of_parting_the_whole_film_from_that_lead_J_m2": {"r²SCAN": 3.62, "PBEsol": 3.8, "RPBE": 3.04}}, "TaN | upper CuAl2": {"rigid_work_of_parting_the_whole_film_from_that_lead_J_m2": {"r²SCAN": 2.85, "PBEsol": 3.03, "RPBE": 2.3}}}, "other_samples": [{"r²SCAN_energy_over_the_given_form_J_m2": 0.159, "r²SCAN_specific_resistance_fOhm_m2": 3.44, "r²SCAN_rigid_work_of_separation_J_m2": 2.38, "r²SCAN_relaxed_work_of_separation_J_m2": 2.19, "notes": ["The film is disordered, apart from any layering.", "The cut leaves the film whole, and tears 16 Al + 8 Cu from the upper lead.", "As the halves relaxed, none of the film's 34 atoms moved by over 0.5 Å, and the furthest went 0.2 Å.", "On parting, 2 Al of the leads moved by over 1 Å (up to 1.6), and the relaxed work includes whatever that rebuilding gains."]}, {"r²SCAN_energy_over_the_given_form_J_m2": 0.2, "r²SCAN_specific_resistance_fOhm_m2": 3.97, "r²SCAN_rigid_work_of_separation_J_m2": 2.49, "r²SCAN_relaxed_work_of_separation_J_m2": 2.35, "notes": ["The film is disordered, apart from any layering.", "The cut leaves the film whole, and tears 8 Al + 8 Cu from the upper lead.", "As the halves relaxed, none of the film's 34 atoms moved by over 0.5 Å, and the furthest went 0.3 Å.", "On parting, 1 Al of the leads moved by over 1 Å (up to 1.0), and the relaxed work includes whatever that rebuilding gains."]}], "with_copper_for_comparison": {"Cu(111) | about 5 Å of melt-quenched TaN | Cu(111)": {"specific_resistance_fOhm_m2": {"r²SCAN": 2.07, "PBEsol": 1.98, "LAK": 2.16}, "rigid_work_of_separation_J_m2": {"r²SCAN": 2.69, "PBEsol": 2.87, "RPBE": 1.98}, "notes": ["The cut parts the whole film cleanly from the upper lead."]}}, "bonds_and_charges_in_r²SCAN": {"TaN": {"its_atoms": {"Ta": {"atoms": 17}, "N": {"atoms": 17}}, "their_neighbours": {"N-N": {"shortest_A": 2.36}, "N-Al": {"shortest_A": 1.89, "within_2.3_A": {"for_each_atom": 0.5, "mean_A": 1.99}}, "N-Cu": {"shortest_A": 2.41, "within_2.44_A": {"for_each_atom": 0.1, "mean_A": 2.41}}, "N-Ta": {"shortest_A": 1.95, "within_2.59_A": {"for_each_atom": 4.1, "mean_A": 2.14}}, "Ta-N": {"shortest_A": 1.95, "within_2.59_A": {"for_each_atom": 4.1, "mean_A": 2.14}}, "Ta-Al": {"shortest_A": 2.75, "within_3.19_A": {"for_each_atom": 1.8, "mean_A": 3.02}}, "Ta-Cu": {"shortest_A": 2.59, "within_3.32_A": {"for_each_atom": 1.6, "mean_A": 2.91}}, "Ta-Ta": {"shortest_A": 2.77, "within_3.48_A": {"for_each_atom": 6.2, "mean_A": 3.09}}}, "the_leads'_atoms_that_it_touches_beyond_that_range": {"Al": {"atoms": 12}, "Cu": {"atoms": 16}}}, "the leads' deeper relaxed planes": {"lower CuAl2": {"Al": {"atoms": 13}, "Cu": {"atoms": 8}}, "upper CuAl2": {"Al": {"atoms": 15}, "Cu": {"atoms": 8}}}}, "notes": ["The film is disordered, apart from any layering: in its most ordered slice of 16 heavy atoms, the strongest Bragg peak off the normal has 0.70 of a lattice's amplitude, against 0.62 for random places.", "Of its 17 N atoms, the lower lead bonds to 3 and the upper to 6. So its formula is only what was put in, and its own metal has less N to itself than in bulk TaN.", "As the halves relaxed, none of the film's 34 atoms moved by over 0.5 Å, and the furthest went 0.1 Å."], "structure": {"about": "The relaxed slab. Its first 28 atoms and its next 28 are perfect crystal, which the lower and the upper lead continue.", "cell_A": [[9.5987, 0.0, 0.0], [-4.7994, 8.4873, 0.0], [0.0, 0.0, 40.0]], "atoms_A": [["Al", 2.4, 7.136, 10.744], ["Al", 4.799, 2.892, 10.744], ["Al", -2.4, 7.136, 10.744], ["Al", 0.0, 2.892, 10.744], ["Al", 0.0, 5.784, 9.392], ["Al", 2.4, 1.541, 9.392], ["Al", 4.799, 5.784, 9.392], ["Al", 7.199, 1.541, 9.392], ["Al", 4.799, 0.0, 9.392], ["Al", 2.4, 4.244, 9.392], ["Al", 0.0, 0.0, 9.392], ["Al", -2.4, 4.244, 9.392], ["Al", -2.4, 7.136, 8.041], ["Al", 0.0, 2.892, 8.041], ["Al", 2.4, 7.136, 8.041], ["Al", 4.799, 2.892, 8.041], ["Cu", -1.2, 5.014, 7.27], ["Cu", 1.2, 0.77, 7.27], ["Cu", 3.6, 5.014, 7.27], ["Cu", 5.999, 0.77, 7.27], ["Cu", 1.2, 5.014, 7.27], ["Cu", 3.6, 0.77, 7.27], ["Cu", 5.999, 5.014, 7.27], ["Cu", 8.399, 0.77, 7.27], ["Al", 0.0, 7.136, 6.5], ["Al", 2.4, 2.892, 6.5], ["Al", 4.799, 7.136, 6.5], ["Al", 7.199, 2.892, 6.5], ["Al", 0.005, 3.085, 28.734], ["Al", -2.395, 7.329, 28.734], ["Al", 4.804, 3.085, 28.734], ["Al", 2.405, 7.329, 28.734], ["Al", 7.204, 1.733, 30.085], ["Al", 4.804, 5.977, 30.085], ["Al", 2.405, 1.733, 30.085], ["Al", 0.005, 5.977, 30.085], ["Al", -2.395, 4.436, 30.085], ["Al", 0.005, 0.193, 30.085], ["Al", 2.405, 4.436, 30.085], ["Al", 4.804, 0.193, 30.085], ["Al", 4.804, 3.085, 31.437], ["Al", 2.405, 7.329, 31.437], ["Al", 0.005, 3.085, 31.437], ["Al", -2.395, 7.329, 31.437], ["Cu", 3.604, 5.207, 32.207], ["Cu", 6.004, 0.963, 32.207], ["Cu", -1.195, 5.207, 32.207], ["Cu", 1.205, 0.963, 32.207], ["Cu", 6.004, 5.207, 32.207], ["Cu", 8.404, 0.963, 32.207], ["Cu", 1.205, 5.207, 32.207], ["Cu", 3.604, 0.963, 32.207], ["Al", 7.204, 3.085, 32.977], ["Al", 4.804, 7.329, 32.977], ["Al", 2.405, 3.085, 32.977], ["Al", 0.005, 7.329, 32.977], ["Al", 2.459, 7.029, 16.624], ["Al", 4.92, 2.931, 16.627], ["Al", -2.488, 7.123, 16.604], ["Al", -0.028, 2.91, 16.485], ["Cu", 3.632, 4.917, 15.738], ["Cu", 6.011, 0.855, 15.652], ["Cu", -1.169, 5.049, 15.72], ["Cu", 1.205, 0.758, 15.636], ["Cu", 6.026, 5.043, 15.673], ["Cu", 8.396, 0.788, 15.734], ["Cu", 1.226, 4.965, 15.746], ["Cu", 3.582, 0.703, 15.796], ["Al", 4.77, 7.109, 15.044], ["Al", 7.223, 2.948, 14.99], ["Al", 0.074, 7.142, 15.143], ["Al", 2.438, 2.866, 14.952], ["Al", 2.418, 5.771, 13.662], ["Al", 4.769, 1.51, 13.606], ["Al", -2.38, 5.768, 13.592], ["Al", -0.01, 1.543, 13.596], ["Al", 7.202, 0.026, 13.617], ["Al", 4.82, 4.238, 13.6], ["Al", 2.411, -0.003, 13.598], ["Al", 0.017, 4.26, 13.614], ["Al", 0.011, 7.138, 12.357], ["Al", 2.397, 2.884, 12.279], ["Al", 4.799, 7.138, 12.331], ["Al", 7.205, 2.902, 12.274], ["Cu", 1.209, 5.025, 11.515], ["Cu", 3.602, 0.759, 11.497], ["Cu", 6.0, 5.019, 11.492], ["Cu", 8.393, 0.768, 11.51], ["Cu", 3.601, 5.023, 11.517], ["Cu", 5.997, 0.767, 11.504], ["Cu", -1.188, 5.024, 11.499], ["Cu", 1.195, 0.761, 11.499], ["Al", -0.094, 3.063, 23.149], ["Al", -2.533, 7.245, 22.9], ["Al", 5.005, 3.16, 22.79], ["Al", 2.294, 7.187, 22.755], ["Cu", -1.23, 5.181, 23.815], ["Cu", 1.195, 0.984, 23.767], ["Cu", 3.591, 5.148, 23.804], ["Cu", 5.982, 0.949, 23.662], ["Cu", 1.141, 5.211, 23.865], ["Cu", 3.565, 1.007, 23.657], ["Cu", 5.966, 5.188, 23.783], ["Cu", 8.379, 0.857, 23.383], ["Al", 2.406, 3.075, 24.616], ["Al", -0.007, 7.362, 24.454], ["Al", 7.154, 3.045, 24.467], ["Al", 4.684, 7.313, 24.408], ["Al", -0.017, 1.675, 25.822], ["Al", -2.414, 6.005, 25.856], ["Al", 4.792, 1.709, 25.813], ["Al", 2.392, 5.999, 25.877], ["Al", -0.013, 4.404, 25.926], ["Al", 2.408, 0.212, 25.831], ["Al", 4.806, 4.432, 25.903], ["Al", 7.217, 0.239, 25.743], ["Al", 7.206, 3.081, 27.144], ["Al", 4.812, 7.322, 27.15], ["Al", 2.409, 3.093, 27.268], ["Al", 0.001, 7.336, 27.175], ["Cu", 6.004, 5.204, 27.982], ["Cu", 8.401, 0.952, 27.94], ["Cu", 1.204, 5.23, 27.993], ["Cu", 3.608, 0.962, 27.966], ["Cu", -1.2, 5.21, 27.978], ["Cu", 1.204, 0.953, 27.973], ["Cu", 3.605, 5.221, 27.984], ["Cu", 6.013, 0.963, 27.941], ["Ta", -2.395, 6.679, 19.907], ["Ta", 5.406, 0.412, 18.129], ["Ta", 4.873, 5.911, 17.983], ["N", 2.585, 1.636, 20.677], ["Ta", 2.47, 3.734, 17.921], ["N", 1.369, 7.659, 21.115], ["Ta", 0.382, 5.546, 21.098], ["N", -1.083, 5.144, 19.599], ["Ta", 9.178, 0.356, 18.227], ["Ta", 2.395, 0.876, 18.808], ["Ta", -0.018, 6.057, 18.02], ["Ta", 5.224, 3.115, 19.722], ["Ta", 2.427, 6.51, 19.484], ["N", 2.472, 5.343, 21.414], ["N", -0.861, 7.883, 19.067], ["N", 0.408, 3.342, 21.345], ["Ta", 4.501, 5.553, 21.106], ["N", 1.193, 4.752, 19.099], ["N", 5.602, 1.913, 21.489], ["N", 7.273, 0.077, 18.845], ["Ta", -2.38, 4.306, 18.044], ["N", 3.702, 4.718, 19.186], ["N", 7.29, 2.758, 19.585], ["N", 0.881, 2.226, 18.087], ["N", -3.52, 7.642, 18.271], ["Ta", 2.413, 3.25, 21.866], ["Ta", 4.409, 0.269, 21.063], ["N", -1.194, 6.875, 21.596], ["Ta", 7.27, 1.015, 20.623], ["N", 4.03, 2.239, 18.233], ["Ta", -0.317, 3.153, 19.495], ["N", -3.847, 7.23, 21.375], ["N", 5.983, 5.087, 19.673], ["Ta", 0.658, 0.665, 21.196]]}, "run_times": ["r²SCAN relaxation of a bulk crystal, in our DFT code, 2 runs (6 atoms): 15 to 16 s each on 16 vCPUs (AMD EPYC).", "r²SCAN relaxation of the bulk crystals on their common plane lattice, in our DFT code (6 atoms): 14 s on 16 vCPUs (AMD EPYC).", "melting and quenching of the film with the learned potentials PET-MAD-XS and PET-MAD (162 atoms): 924 s on 16 vCPUs (Intel Xeon).", "r²SCAN relaxation of the stack, in our DFT code, 3 runs (162 atoms): 842 to 2,700 s each on 32 vCPUs (AMD EPYC, Intel Xeon).", "r²SCAN single point, in our DFT code, 17 runs (98 to 162 atoms): 61 to 160 s each on one H100.", "search for the weakest rigid cut with the learned potentials PET-MAD-XS and PET-MAD, 3 runs (162 atoms): 183 to 193 s each on 16 vCPUs (AMD EPYC).", "r²SCAN single point, in our DFT code, 14 runs (40 to 64 atoms): 413 to 1,475 s each on 16 vCPUs (AMD EPYC, Intel Xeon).", "r²SCAN relaxation of one of the parted halves, in our DFT code, 3 runs (40 to 48 atoms): 81 to 158 s each on 16 vCPUs (Intel Xeon).", "PBEsol relaxation of a bulk crystal, in our DFT code, 2 runs (6 atoms): 12 to 13 s each on 16 vCPUs (AMD EPYC).", "PBEsol single point, in our DFT code, 4 runs (48 to 64 atoms): 258 to 734 s each on 16 vCPUs (Intel Xeon).", "RPBE relaxation of a bulk crystal, in our DFT code, 2 runs (6 atoms): 21 s each on 16 vCPUs (AMD EPYC).", "RPBE single point, in our DFT code, 4 runs (48 to 64 atoms): 197 to 531 s each on 16 vCPUs (AMD EPYC, Intel Xeon).", "r²SCAN relaxation of one of the parted halves, in our DFT code, 3 runs (114 to 122 atoms): 18 to 39 s each on one H100.", "PBEsol single point, in our DFT code, 5 runs (98 to 162 atoms): 29 to 44 s each on one H100.", "RPBE single point, in our DFT code, 5 runs (98 to 162 atoms): 34 to 43 s each on one H100.", "r²SCAN single point, in our DFT code, in which at least one calculation stopped for want of memory, 2 runs: 1,137 to 1,586 s each on 16 vCPUs (Intel Xeon).", "r²SCAN transmission in our DFT code, 3 runs (282 atoms): 107 to 146 s each on one H100.", "PBEsol transmission in our DFT code (282 atoms): 90 s on one H100.", "LAK transmission in our DFT code (282 atoms): 139 s on one H100."]}